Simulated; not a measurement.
{"formula": "NpCl6", "space_group": "R-3", "property": "Mössbauer parameters", "of": {"nucleus": "237Np"}, "method": {"name": "r²SCAN+rVV10", "program": "dft", "known_error": "In our tests its isomer shifts missed 6 measured ones by 6 mm/s on average, of a range of 92."}, "notes": ["The parameters are for atoms at rest. They are calculated with harder PAW data than usual. Velocities are for the γ ray of 59.54 keV. The coupling is eQVzz, for the ground level's tabulated quadrupole moment Q of +3886 mb (Stone, IAEA, INDC(NDS)-0833, 2021).", "The isomer shift is against NpAl₂, from the density at the nucleus by a straight line that is fitted to the measured shifts of 6 sites. So few sites, of which only one is in a metal, make the known error itself unsure. The one of Np(VI) was missed by 16 mm/s when it was left out of the fit. We haven't compared this nucleus's calculated couplings with measured ones.", "Spin–orbit coupling is left out, which can move the gradients at and beside Np. In our tests it moved some heavy elements' by next to nothing, and Bi's in Bi₂Se₃ by over half.", "The gradients are those of the magnetic state, whose order, uneven filling of the orbitals or slight distortion can give a site a gradient or an asymmetry that the structure's symmetry forbids.", "The remaining notes are on the crystal's structure and ground state.", "A partly filled 5f shell has several states in r²SCAN, and a calculation can end in one that is up to 0.1 eV per atom above the lowest, with another gap and another ranking of the magnetic orders.", "The ground state's moments on neptunium are the spins alone, without the orbital moments that spin–orbit coupling brings. The real moments on neptunium, and their order, may be quite different, or they may vanish.", "r²SCAN puts the filled 5f levels of neptunium too high and the empty ones too low, so the real gap may be much wider than r²SCAN's, as it was by 1.5 to 2 eV in our tests of three dioxides.", "With spin–orbit coupling a gap in r²SCAN+rVV10 is usually too narrow, so it needn't be nearer the real one than the gap without.", "r²SCAN+rVV10 can choose the wrong magnetic order, or give one to a crystal that really has none."], "values": {"sites": {"Np": {"isomer_shift_mm_per_s": -44, "quadrupole_coupling_mm_per_s": null}}}, "structure": {"cell": {"a": 6.28, "c": 17.398}, "sites": [["Np", "3a", 0, 0, 0], ["Cl", "18f", 0.0184, 0.3476, 0.585]], "relaxed_in": "r²SCAN+rVV10", "starting_structure": "a calculated one, made by putting other elements into a structure from the Materials Project or the Crystallography Open Database and relaxing it with the learned potential PET-OMat"}, "ground_state": {"method": "r²SCAN+rVV10", "program": "dft", "energy_above_hull_meV_per_atom": 0, "magnetic_order": "antiferromagnetic"}, "notes_on_the_results": {"notes": ["At Np the calculation gives a quadrupole coupling eQVzz of −4.85 mm/s, from Vzz = −2.48 along c and η = 0, with Vzz in 10²¹ V/m².", "No quadrupole coupling is given as a value, since the f shell may be partly filled, and this calculation can't be relied on for which of its orbitals are filled.", "No hyperfine field is given, since at Np it usually comes mostly from the 5f electrons' orbital moment, which needs spin–orbit coupling."]}, "run_times": {"this_property": ["r²SCAN+rVV10 single point with electric field gradients (14 atoms, 108 k-points, spin-polarised, 800 eV cutoff): 2.8 min on 16 vCPUs (Intel Xeon)."]}}